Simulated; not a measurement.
{"formula": "CsPdP2O7", "space_group": "C2", "property": "orbital make-up of the electronic states", "method": {"name": "r²SCAN, with Löwdin's projections of the states", "program": "our DFT code", "known_error": "In our tests on 61 crystals, our DFT code and VASP agreed within 0.05 eV on a centre and 1 point on a share nine times in ten, but another choice of orbitals often changes a share by 10 to 60% of itself, and typically moves a centre by 0.1 eV, or by 0.3 for an early metal's d and 0.7 for a metal's p."}, "notes": ["Our DFT code projects the states on free atoms' orbitals, made orthogonal by Löwdin's method, and our own script averages over energy, so counts and shares are approximate.", "A shell's centre is the mean energy of the middle 80% of its filled states, over all its element's atoms, and its marks are the means around their 10% and 90% points. Its count includes its share of the bonds, so a formally empty shell has one too.", "What a shell has below the lowest energy that is counted, as in the 2s bands of N, O and F, is left out, so its count can be short.", "Energies are from the valence-band top, and states are counted down to −12 eV, or −17 for Cs 5p. A shell may have gaps between its marks, so its centre is a mean and needn't be a level. Weight in a distant band can pull a mark far out, and the centre too.", "The shares of the highest filled and the lowest empty state are means over any states that are degenerate with them. Those within 0.3 eV can differ, since a flatter band nearby can outweigh that state.", "The rest of the states lies in shells that aren't named, such as most elements' outer s, or in no orbital, as between the atoms. Most metals' empty p shells aren't projected on, so their neighbours' counts and shares take in part of that weight.", "The empty d shell of Cs isn't projected on, so the other atoms' shares take in part of that weight.", "These states are calculated without spin–orbit coupling, which would split Cs 5p.", "The remaining notes are on the crystal's structure and ground state.", "r²SCAN can choose the wrong magnetic order, or give one to a crystal that really has none."], "caution": "The crystal's structure or ground state is in some doubt; see the notes after the results.", "structure": {"cell": {"a": 7.245, "b": 8.639, "c": 6.285, "beta": 89.95}, "sites": [["Cs", "2a", 0, 0, 0], ["Pd", "2b", 0, 0.6474, 0.5], ["P", "4c", 0.1932, 0.3217, 0.5747], ["O", "2b", 0, 0.2481, 0.5], ["O", "4c", 0.1566, 0.4872, 0.648], ["O", "4c", 0.173, 0.8122, 0.6165], ["O", "4c", 0.2311, 0.7203, 0.2504]], "relaxed_in": "r²SCAN", "starting_structure": "a calculated one from the Open Quantum Materials Database"}, "values": {"filled_shells": {"Cs 5p": {"electrons_per_atom": 6.0, "centre_eV": -6.24, "lower_mark_eV": -6.7, "upper_mark_eV": -5.3}, "Pd 4d": {"electrons_per_atom": 8.2, "centre_eV": -2.73, "lower_mark_eV": -6.2, "upper_mark_eV": -0.7}, "P 3p": {"electrons_per_atom": 1.1, "centre_eV": -6.07, "lower_mark_eV": -9.8, "upper_mark_eV": -2.7}, "O 2p": {"electrons_per_atom": 5.0, "centre_eV": -3.72, "lower_mark_eV": -7.3, "upper_mark_eV": -1.3}}, "shares_within_0.3_eV_of_the_valence_band_top_percent": {"O 2p": 58, "Pd 4d": 36, "P 3p": 1, "the rest": 5}, "shares_within_0.3_eV_of_the_conduction_band_bottom_percent": {"Pd 4d": 54, "O 2p": 38, "P 3p": 2, "the rest": 7}, "shares_of_the_highest_filled_state_percent": {"O 2p": 59, "Pd 4d": 35, "P 3p": 1, "the rest": 4}, "shares_of_the_lowest_empty_state_percent": {"Pd 4d": 54, "O 2p": 36, "P 3p": 2, "the rest": 8}}, "ground_state": {"method": "r²SCAN", "program": "our DFT code", "energy_above_hull_meV_per_atom": 28, "magnetic_order": "antiferromagnetic"}, "notes_on_the_results": {"notes": ["The highest energy at which Cs 5p holds most of the states is −6.16 eV, with no empty range between that and the next filled states.", "The remaining notes are on the crystal's structure and ground state.", "Without a U, the gap in r²SCAN of a compound with moments on an open d shell can be several times too narrow."]}, "run_times": {"this_property": ["Our DFT code, r²SCAN single point with density of states (22 atoms, 48 k-points, 504-point k-mesh for the density of states, spin-polarised): 2.4 min on 16 vCPUs (Intel Xeon)."]}}